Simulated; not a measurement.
{"property": "migration barrier, by several methods", "host": "BN", "host_structure": "zinc-blende", "defect": "interstitial F", "charge": -1, "unpaired_electrons": 0, "definition": "The highest point of the lowest path that was found on which the guest can travel without end in at least one direction, counted from the defect's lowest form (a form is a relaxed local minimum), at a fixed charge and spin. As for diffusion in equilibrium, the path needn't pass through that form, though a guest that starts there has to get out of it first. The guest may take a host atom's site while that atom stays beside it (within 3.3 Å for the lowest form, unless the path has a lower one, and about 4.7 Å on the way, or 0.3 Å more in the larger cell). It leaves out the energy to form the defect, and any trapping at others. That path is r²SCAN's, for travel in all three dimensions. A rough first look in r²SCAN tried the charges +1 and −1. This one was taken as the lowest of those over part of the gap. It needn't be the stable one at a given Fermi level.", "in_every_method": "The structures are r²SCAN's, in fixed supercells on the host's r²SCAN lattice, and the other methods' values are at those. A method shares the doubts of those that it builds on. There is no zero-point, thermal or spin–orbit term, and the two functionals have no added dispersion term. The values are for supercells with no spin polarisation, and a state with opposite moments on two parts of the defect can be lower. A charged cell has a uniform background, and no correction, which would nearly cancel in a barrier.", "check_against_measurements": "Only the two functionals were set against measurements of anything like this defect. The search can miss a lower form or path, which no later method would mend, and a measured barrier can include trapping or be along a harder direction.", "methods": [{"method": "r²SCAN", "program": "dft", "how": "Plane-wave PAW DFT, on the host's r²SCAN lattice, with the supercell fixed and all atoms free. Forms were relaxed from many starts and joined by climbing-image elastic bands, in r²SCAN at 420 eV, in 128 sites with one mean-value k-point. The search then went on from its low forms and hops in 432 sites with the Γ point. In all it took 45 relaxations and 19 bands in r²SCAN. r²SCAN's barrier is from single points on the deciding structures, at 520 eV with one mean-value k-point. Those runs were made earlier, and aren't among the times below.", "known_error": "It missed 10 loosely measured barriers of interstitials, most in nitrides, by 0.43 eV on average (at worst 1.15 too low).", "doubts": ["Some of these results are doubtful; see the notes after them."], "barrier_eV": 1.2, "notes_on_the_results": {"doubts": ["r²SCAN's barrier changed by -0.42 eV from the smaller supercell to the larger, so it may not be converged in the cell's size."]}}, {"method": "HSE06", "program": "dft", "how": "r²SCAN's value, plus the change from r²SCAN to HSE06 in self-consistent single points, in 128 sites at 520 eV with one mean-value k-point.", "known_error": "With its own structures it did about as well as r²SCAN on those.", "doubts": ["Some of these results are doubtful; see the notes after them."], "barrier_eV": 1.13, "notes_on_the_results": {"doubts": ["r²SCAN's value in the smaller cell, where this and the later corrections are taken, differs from the larger cell's by 0.39 eV."]}}, {"method": "RPA+ on r²SCAN's orbitals", "program": "dft", "how": "r²SCAN's value, plus the change from r²SCAN to exact exchange with random-phase correlation and a local short-range correction, evaluated once on r²SCAN's orbitals. That is for the whole cell of 128 sites at 500 eV, without the cores' correlation, at the one k-point (½, ½, 0).", "known_error": "It wasn't checked on this sort of defect, and was no nearer than r²SCAN to other guests' measured barriers. Another k-point moved its change by up to 0.24 eV in a test with a small gap, and by 0.03 or less in four others.", "barrier_eV": 1.2, "each_run_with_its_scf": ["13.8 minutes on 32 vCPUs, with 21 GiB", "13.5 minutes on 32 vCPUs, with 21 GiB"]}, {"method": "RPA+ on HSE06's orbitals", "program": "dft", "how": "HSE06's value, plus the change from HSE06 to exact exchange with random-phase correlation and a local short-range correction, evaluated once on HSE06's orbitals. That is for the whole cell of 128 sites at 500 eV, without the cores' correlation, at the one k-point (½, ½, 0).", "known_error": "It wasn't checked on this sort of defect, and was no nearer than r²SCAN to other guests' measured barriers. Other k-points moved its change by up to 0.05 eV in five hops in Si and Ge.", "barrier_eV": 1.2, "each_run_with_its_scf": ["14.6 minutes on 32 vCPUs, with 27 GiB", "17.9 minutes on 32 vCPUs, with 27 GiB"]}, {"method": "CCSD(T) embedded in RPA+", "program": "dft", "how": "The value in RPA+ on HSE06's orbitals, plus the change when coupled cluster with singles, doubles and perturbative triples replaces it for 56 electrons on and around 1 F, 6 N and 6 B, in the same cell and at the same k-point. It keeps about 8 to 11 virtual natural orbitals for each occupied one, with an MP2 correction for more. The rest of the crystal stays in RPA+.", "known_error": "It wasn't checked on this sort of defect, and was no nearer than r²SCAN to other guests' measured barriers. A larger region or more virtual orbitals moved it by up to 0.03 eV in five simple closed-shell hops.", "barrier_eV": 1.15, "each_run_with_its_scf_and_rpa": ["35.8 minutes on 32 vCPUs, with 31 GiB", "35.4 minutes on 32 vCPUs, with 32 GiB"]}], "warnings_in_those_runs": {"correlation_precision": "With these settings, the correlated method runs partly below double precision."}, "structures": {"about": "r²SCAN's places in the smaller cell, in Å, of the atoms near the change, at the minimum and then at the saddle, where like atoms are paired by nearness. The saddle needn't lie beside the minimum, so the arrows needn't show a single hop, and an atom's periodic image may be nearer to the guest than the place that is shown. A star marks CCSD(T)'s region.", "unit_cell_ang": [[3.61, 0.0, 0.0], [0.0, 3.61, 0.0], [0.0, 0.0, 3.61]], "supercell_ang": [[0.0, 7.219, 7.219], [7.219, 0.0, 7.219], [7.219, 7.219, 0.0]], "atoms": ["F* 0.00 0.00 0.00 → 0.37 -0.57 1.22", "N* 0.00 0.00 1.96 → -0.47 0.51 2.30", "B* 0.91 -0.91 0.91 → 1.20 -1.23 0.57", "B* 0.90 0.91 2.74 → 0.78 1.00 2.79", "B* -0.92 0.92 0.91 → -0.99 1.00 1.03", "B* -0.90 -0.90 2.74 → -0.99 -0.76 2.79", "B* -0.92 -0.92 -0.93 → -0.87 -0.92 -0.91", "B* 0.92 0.92 -0.93 → 0.91 0.88 -0.89", "N* 0.00 -1.96 -0.01 → 0.06 -1.96 -0.17", "N* 1.96 0.01 -0.01 → 1.91 -0.05 -0.11", "N* -1.96 0.00 -0.01 → -1.79 0.00 0.02", "N* 0.00 1.97 -0.01 → 0.00 1.79 0.02", "N* 0.00 0.00 -1.97 → 0.01 -0.01 -1.81", "N 0.00 1.82 3.62 → 0.00 1.93 3.73", "N -1.82 1.82 1.81 → -1.93 1.93 1.81", "N -1.82 0.00 3.62 → -1.93 0.01 3.72", "N 1.82 -1.82 1.81 → 1.91 -1.91 1.74", "B -0.91 2.71 2.70 → -0.94 2.74 2.74", "B -0.91 0.91 4.51 → -0.94 0.94 4.55", "B -2.71 0.91 2.70 → -2.75 0.94 2.74", "N 1.82 0.00 3.62 → 1.78 0.00 3.59", "N 0.00 -1.81 3.62 → 0.00 -1.77 3.58", "B -0.90 -2.74 0.89 → -0.87 -2.70 0.88", "N -1.81 -1.80 1.80 → -1.79 -1.77 1.79", "N 1.80 1.81 1.80 → 1.78 1.79 1.80", "B 0.90 -2.71 2.70 → 0.90 -2.69 2.67", "B 2.74 0.91 0.89 → 2.69 0.88 0.89", "B 2.71 -0.90 2.70 → 2.69 -0.90 2.67", "B 0.90 -0.90 4.51 → 0.89 -0.89 4.49", "B 0.90 2.75 0.89 → 0.89 2.70 0.91", "B -2.75 -0.90 0.89 → -2.69 -0.89 0.91", "B 0.90 -2.74 -0.91 → 0.92 -2.79 -1.00", "B 2.74 -0.90 -0.91 → 2.77 -0.92 -0.97", "B -2.74 0.91 -0.91 → -2.69 0.89 -0.89", "B -0.90 2.75 -0.91 → -0.89 2.69 -0.90", "B 0.90 -0.90 -2.75 → 0.91 -0.91 -2.72", "B -0.90 0.91 -2.75 → -0.90 0.90 -2.71", "N 0.00 -3.62 1.81 → 0.01 -3.61 1.78", "N 1.80 -1.80 -1.81 → 1.84 -1.83 -1.86", "N -1.81 1.81 -1.81 → -1.79 1.80 -1.81", "N -1.82 -1.82 -1.83 → -1.81 -1.80 -1.81", "N 1.82 1.83 -1.83 → 1.79 1.81 -1.80", "N 0.00 3.63 1.81 → -0.01 3.62 1.81", "N 0.00 0.00 5.41 → -0.01 0.01 5.41", "N -3.63 0.00 1.81 → -3.62 0.01 1.81", "B 2.71 -2.71 0.90 → 2.77 -2.77 0.88"]}, "run_times": ["r²SCAN single point, in the DFT code, 2 runs (129 atoms): 9 s each on 16 vCPUs (AMD EPYC).", "HSE06 single point, in the DFT code, 2 runs (129 atoms): 25 to 26 s each on 16 vCPUs (AMD EPYC).", "RPA+ single point on r²SCAN's orbitals, in the DFT code, 2 runs (129 atoms): 811 to 831 s each on 32 vCPUs (AMD EPYC).", "RPA+ single point on HSE06's orbitals, in the DFT code, 2 runs (129 atoms): 876 to 1,073 s each on 32 vCPUs (AMD EPYC).", "CCSD(T) within RPA+ single point on HSE06's orbitals, in the DFT code, 2 runs (129 atoms): 2,125 to 2,151 s each on 32 vCPUs (AMD EPYC)."]}